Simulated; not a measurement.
{"formula": "CuPd4Se8", "space_group": "F-43m", "property": "relaxed structure and formation energy", "method": {"name": "r²SCAN", "program": "dft", "known_error": "On compounds other than oxides and halides in our tests, it missed measured formation enthalpies by 0.06 eV per atom and volumes by 1.6% on average. Its competing phases and elements may have used any of our builds. Put on one zero, their energies agreed within 0.13 meV per atom in nine of ten, but about one magnetic run in fifty ended in another state."}, "notes": ["A learned potential took the relaxation's first steps, and DFT finished it. No distortion of lower symmetry was looked for, except any that an order of spins or orbitals brings, so the crystal may be unstable against one.", "The hull is built from a list of measured and predicted phases of these elements, in the same method. Most of those were relaxed by a learned potential and then loosely by DFT, which in a few left the potential's cell as it was.", "In our tests the cohesive energies of 22 transition metals missed by 0.4 eV per atom on average, and a compound carries its elements' errors in proportion.", "The states at the Fermi level are averaged over about 0.1 eV.", "A label such as Se1 counts that element's sites, in the structure's order.", "The formation energy is relative to fcc Cu, fcc Pd (ferromagnetic in r²SCAN, unlike the real metal; the moments lower that metal by about 10 meV per Pd atom) and trigonal Se.", "Our list of phases has no other structure of this formula, so none was compared."], "structure": {"cell": {"a": 10.414}, "sites": [["Cu", "4a", 0, 0, 0], ["Pd", "16e", 0.3774, 0.3774, 0.3774], ["Se", "16e", 0.1332, 0.1332, 0.1332], ["Se", "16e", 0.6171, 0.6171, 0.6171]], "relaxed_in": "r²SCAN", "before_relaxation": {"source": "a guess, made by putting other elements into a known structure and scaling its cell", "space_group": "F-43m", "cell": {"a": 10.529}, "sites": [["Cu", "4a", 0, 0, 0], ["Pd", "16e", 0.3773, 0.3773, 0.3773], ["Se", "16e", 0.1403, 0.1403, 0.1403], ["Se", "16e", 0.6123, 0.6123, 0.6123]]}}, "values": {"formation_energy_eV_per_atom": -0.299, "energy_above_hull_meV_per_atom": 18, "cohesive_energy_eV_per_atom": 3.42, "band_gap_eV": 0.0, "states_at_fermi_level_per_eV_per_atom": 0.39, "unenhanced_sommerfeld_coefficient_mJ_per_K2_per_mol_of_atoms": 0.92, "density_g_per_cm3": 6.59, "volume_Å3_per_atom": 21.72, "magnetic_order": "none", "dimensions_of_bonding": 3, "is_polar": false, "nearest_neighbours_Å": {"Cu–Se": 2.4, "Pd–Se": 2.5}, "neighbours": {"Cu": "4 Se at 2.40 Å [CuSe₄ tetrahedron]", "Pd": "6 Se (3 at 2.50 and 3 at 2.55 Å) [PdSe₆ octahedron, angles 85 to 94°]", "Se1": "1 Cu at 2.40 Å and 3 Pd at 2.55 Å", "Se2": "3 Pd at 2.50 Å"}, "shortest_distances_of_other_pairs_Å": {"Pd–Pd": 3.61}, "lowest_mixture_of_other_formulas": [{"formula": "PdSe2", "space_group": "Pbca", "share_of_atoms": 0.692, "formation_energy_eV_per_atom": -0.325, "structure_is_from": "the Materials Project"}, {"formula": "CuSe", "space_group": "P-3m1", "share_of_atoms": 0.154, "formation_energy_eV_per_atom": -0.203, "structure_is_from": "our own calculations"}, {"formula": "PdSe", "space_group": "P4_2/m", "share_of_atoms": 0.154, "formation_energy_eV_per_atom": -0.389, "structure_is_from": "the Materials Project"}], "energy_above_that_mixture_meV_per_atom": 18}, "notes_on_the_results": {"notes": ["Through its 4 Se, Cu shares corners with 12 Pd. Through its 6 Se, Pd shares edges with 6 Pd, and corners with 3 Cu.", "No lower state came from starting with parallel spins. The first, coarse run had moments, which died in the relaxation."]}, "run_times": {"relaxation_and_ground_state": ["The learned potential PET-MAD, first guess at the structure, which DFT may not use (13 atoms): 19 s on 4 vCPUs (AMD EPYC).", "r²SCAN single point, 5 runs (13 atoms): from 10 s (5×5×5 k-mesh, light settings) to 20 s (7×7×7 k-mesh) on 4 vCPUs (Intel Xeon), summing to 74 s.", "r²SCAN relaxation, 2 runs (13 atoms, 5×5×5 k-mesh, spin-polarised, 6 steps): 13 to 20 s each on 16 vCPUs (AMD EPYC).", "r²SCAN single point with band energies (13 atoms, 6×6×6 k-mesh, bands at 47 k-points): 11 s on 16 vCPUs (AMD EPYC).", "Together these used 18 vCPU-minutes."]}}